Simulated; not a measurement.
{"formula": "KPdZrF7", "space_group": "Pnna", "property": "orbital make-up of the electronic states", "method": {"name": "r²SCAN, with Löwdin's projections of the states", "program": "our DFT code", "known_error": "In our tests on 61 crystals, our DFT code and VASP agreed within 0.05 eV on a centre and 1 point on a share nine times in ten, but another choice of orbitals often changes a share by 10 to 60% of itself, and typically moves a centre by 0.1 eV, or by 0.3 for an early metal's d and 0.7 for a metal's p."}, "notes": ["Our DFT code projects the states on free atoms' orbitals, made orthogonal by Löwdin's method, and our own script averages over energy, so counts and shares are approximate.", "A shell's centre is the mean energy of the middle 80% of its filled states, over all its element's atoms, and its marks are the means around their 10% and 90% points. Its count includes its share of the bonds, so a formally empty shell has one too.", "What a shell has below the lowest energy that is counted, as in the 2s bands of N, O and F, is left out, so its count can be short.", "Energies are from the valence-band top, and states are counted down to −12 eV, or −17 for K 3p. A shell may have gaps between its marks, so its centre is a mean and needn't be a level. Weight in a distant band can pull a mark far out, and the centre too.", "The shares of the highest filled and the lowest empty state are means over any states that are degenerate with them. Those within 0.3 eV can differ, since a flatter band nearby can outweigh that state.", "The rest of the states lies in shells that aren't named, such as most elements' outer s, or in no orbital, as between the atoms. Most metals' empty p shells aren't projected on, so their neighbours' counts and shares take in part of that weight.", "The remaining notes are on the crystal's structure and ground state.", "r²SCAN can choose the wrong magnetic order, or give one to a crystal that really has none."], "caution": "The crystal's structure or ground state is in some doubt; see the notes after the results.", "structure": {"cell": {"a": 11.458, "b": 7.946, "c": 6.34}, "sites": [["K", "4c", 0.25, 0, 0.228], ["Pd", "4d", 0.5983, 0.25, 0.25], ["Zr", "4d", 0.9069, 0.25, 0.25], ["F", "4d", 0.0814, 0.25, 0.25], ["F", "8e", 0.0467, 0.6729, 0.0534], ["F", "8e", 0.1064, 0.511, 0.6374], ["F", "8e", 0.2459, 0.7024, 0.9344]], "relaxed_in": "r²SCAN", "starting_structure": "a calculated one from the Materials Project"}, "values": {"filled_shells": {"K 3p": {"electrons_per_atom": 6.0, "centre_eV": -10.99, "lower_mark_eV": -11.1, "upper_mark_eV": -10.9}, "Pd 4d": {"electrons_per_atom": 8.3, "centre_eV": -1.46, "lower_mark_eV": -4.9, "upper_mark_eV": -0.3}, "Zr 4d": {"electrons_per_atom": 1.5, "centre_eV": -4.6, "lower_mark_eV": -5.7, "upper_mark_eV": -2.9}, "F 2p": {"electrons_per_atom": 5.6, "centre_eV": -3.56, "lower_mark_eV": -5.1, "upper_mark_eV": -2.0}}, "shares_within_0.3_eV_of_the_valence_band_top_percent": {"Pd 4d": 54, "F 2p": 42, "Zr 4d": 1, "the rest": 3}, "shares_within_0.3_eV_of_the_conduction_band_bottom_percent": {"Pd 4d": 76, "F 2p": 18, "Zr 4d": 2, "the rest": 4}, "shares_of_the_highest_filled_state_percent": {"Pd 4d": 52, "F 2p": 44, "the rest": 3}, "shares_of_the_lowest_empty_state_percent": {"Pd 4d": 77, "F 2p": 14, "Zr 4d": 4, "the rest": 5}}, "ground_state": {"method": "r²SCAN", "program": "our DFT code", "energy_above_hull_meV_per_atom": 20, "magnetic_order": "antiferromagnetic"}, "notes_on_the_results": {"notes": ["The highest energy at which K 3p holds most of the states is −10.90 eV, and the next band begins 4.85 eV above that.", "The remaining notes are on the crystal's structure and ground state.", "Without a U, the gap in r²SCAN of a compound with moments on an open d shell can be several times too narrow."]}, "run_times": {"this_property": ["Our DFT code, r²SCAN single point with density of states (80 atoms, 36 k-points, 180-point k-mesh for the density of states, spin-polarised): 10 min on 16 vCPUs (AMD EPYC)."]}}